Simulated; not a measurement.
{"property": "capture of carriers at a defect's level", "host": "rutile TiO₂", "formula": "TiO2", "space_group": "P4_2/mnm", "defect": "vanadium (V, which isn't a vacancy) on a site of Ti", "symbol": "V_Ti", "level": "(+1/0)", "series": ["Capture at the levels of V_Ti in rutile TiO₂", "Capture at the (+1/0) level of V_Ti in rutile TiO₂, alone and with a neighbouring defect", "Capture at the (+1/0) level of defects on a site of Ti in rutile TiO₂", "Capture at the (+1/0) level of V on a cation's site, in several hosts"], "method": "Every value is calculated by DFT, and not measured, in our plane-wave PAW DFT code. Each is under its method's name: the screened hybrid HSE06; DD-r²SCAN, which is r²SCAN with a share of 1/ε∞ = 0.143 of unscreened exact exchange; the middle-range hybrid HISS; or plain r²SCAN, whose gap is too narrow. The cell has 144 sites, on r²SCAN's lattice, with one mean-value k-point and smooth cutoffs centred on 510 eV (HSE06 and HISS) and 540 eV (DD-r²SCAN and r²SCAN). Each charge's start came from a search of many sites, shapes and spins in r²SCAN and HSE06. HSE06 relaxed those starts. To find two states that a downhill path joins, one charge's structure is then given the other charge and relaxed. Each method relaxed both states at those spins, and followed each along the line through the minima, with closed shells kept unpolarised. Lower electronic states were searched for at both minima's structures, and not at the other points. The points take a looser SCF tolerance than the default, which moved a test's energy by under 0.2 meV. Where the carrier leaves its orbital on the defect, the difference of the two curves is extended as a straight line. Levels have Kumagai and Oba's correction (Phys. Rev. B 89, 195205), and count from that method's own band edges. The ions beyond the cell are added, as a second vibration that a point charge displaces, to the relaxation energies, Huang–Rhys factors, light, barriers and cross-sections. Cross-sections follow Alkauskas, Yan and Van de Walle (Phys. Rev. B 90, 075202), on each method's anharmonic curves. All take HSE06's electron–phonon coupling with the bands within 26 meV of the edge, uncorrected for the cell's charge, and a point charge's Sommerfeld factor at HSE06's harmonic mean mass. That analysis is by our own code. There is no spin–orbit coupling, dispersion term, vibrational entropy or narrowing of the gap by vibrations.", "lab_check": {"result": "This kind missed most of the marks that were set before it was compared with measurements. Only its levels passed. The figures are HSE06's, mostly for Si, Ge and GaN, and no gate oxide or silicon nitride was checked.", "levels": "Passed in HSE06 and DD-r²SCAN, and missed in the other two. 55 of 57 were found, and missed by 0.13 eV on average (10% of the gap), and by up to 0.67. DD-r²SCAN's missed by 0.13, HISS's by 0.18 and r²SCAN's by 0.28. Differences within a host missed by 0.14 eV, which is 90% of their mean size, though those over 0.2 eV had the right sign in 93% of pairs. The only three in oxides (Ga₂O₃ and ZnO) were all about 0.4 eV too shallow (34 to 71% of their depth). HSE06's gaps of GaN and AlN are 8% too narrow, and the other hybrids' 5 to 16% too wide. Oxides' gaps may be further off.", "relaxation_energies": "Missed. 20 were too large by 0.17 eV on average (53% of the measured mean), as an offset and not a factor, and the other hybrids' were larger still. In GaN about 0.07 eV of that comes from how the measured ones are defined. Changes within a host were good to 28%, and those over 0.1 eV had the right sign in 96% of pairs. Ten phonon energies were 37% too low, largely as they leave out the ions beyond the cell.", "light": "Missed. All 16 energies were too low, by 0.45 eV on average (17%; DD-r²SCAN's missed by 12% and HISS's by 11%) and by up to 1.3 in ZnO, though changes over 0.2 eV within a host all had the right sign. Ten widths in GaN were within 11% on average, but their order was unreliable.", "cross_sections": "Missed badly. 30 of 44 got a value. The 16 that release under three times their relaxation energy were off by a median factor of 10, and by up to 10⁵. The other 14 were off by a median factor of about 6,000, and by up to 10¹⁰ or more, nearly all too low, as were all 7 at attractive centres.", "barriers": "Missed. The cross-sections' own had a value for only 11, which missed by 0.02 eV on average, or as much as their size. Of the 16 classical barriers on the curves, 8 were under 0.1 eV, and the rest were 0.12 to 2.3 eV. So a high barrier or a small cross-section here doesn't show that the real capture is slow."}, "known_error": "A random sample, of 69 levels of 25 defects, was repeated in HSE06 in a cell about twice as large, at one k-point. In gaps over 2 eV the levels moved by 0.3% of the gap on average, the relaxation energies by 1.5% of their mean and the barriers by 5% of theirs. In narrower gaps those were 1.3%, 7% and 27%, the last mostly in a few cases. Cross-sections typically moved under twofold, but at worst by over 10⁵ (in Ge). By the later, fuller set of those repeats, about one in nine distances between the minima, and one in seven Huang–Rhys factors, moved by 10% or more. Searching 26 crossings in all coordinates changed their barriers by about 20% of their mean, and lowered 5 by over 0.1 eV. In a small cell, VASP's HSE06 repeated 172 sums of the two relaxation energies to 0.3% of their mean in the wider gaps, and to 0.5% in the narrower. In one more it ended in another electronic state, and was 55% higher. A barrier that rests on an extended curve is rough. Searching 47 defects again, with three times the random moves, found a state that was over 0.1 eV lower at 5 of their 154 stable charges (3%), all in oxides.", "definitions": "Q is the mass-weighted distance along the straight line from the higher charge's minimum (x = 0) to the lower's (x = 1). A charge's relaxation energy is its energy at the other's structure above its own minimum. Its phonon energy is from the cell's curvature along Q about that minimum, and its Huang–Rhys factor counts the phonons in its relaxation. A barrier on the curves is the least classical energy at which the two states meet, with the carrier at its band's edge. Tunnelling or a crossing off the line can make a real activation energy far lower, and a repulsive centre's field adds to it. Marcus's is (released − λ)²/4λ, for the mean relaxation energy λ, where the two are within twofold. A capture is inverted if it releases more than the final charge's relaxation energy. Light's energies are vertical ones, between the level and that band's edge. They're given where they lie in the gap and both charges keep the carrier on the defect, and don't show that it glows. A width is at half height, for a Gaussian. It takes one vibration along the line for all those in the cell, and so is narrower than they would give wherever soft and stiff ones both take part. A cross-section is for direct capture by many phonons alone, into one final structure, and is the coefficient over √(3kT/m), with the density-of-states mass. It leaves out capture through excited or hydrogen-like states, other vibrations, Auger capture and light, so a real one can be far larger. The carrier is taken to be in its band, though many oxides trap holes by themselves. A host's atom between the sites, with an empty site beside it, has sometimes just swung aside by about 1 Å, with its bonds whole. A small v is a vacancy.", "notes_with_values_in_HSE06_unless_they_name_another_method": ["This host has a very soft polar vibration, so its values depend more than most on the cell and the lattice.", "In this host HSE06 traps a hole with no defect, about 0.23 eV from its band's edge, and an electron about 0.21 eV from its own. So a defect binds one only by as much as its level is deeper than that."], "band_gap_eV": {"HSE06": 3.42, "DD-r²SCAN": 3.47, "HISS": 4.16, "r²SCAN": 2.22}, "level_above_valence_band_eV": {"HSE06": 1.66, "DD-r²SCAN": 1.74, "HISS": 1.64, "r²SCAN": 1.39}, "distance_between_the_minima_u½Å": {"HSE06": 3.46, "DD-r²SCAN": 3.27, "HISS": 3.24, "r²SCAN": 2.98}, "longest_move_of_an_atom_Å": {"HSE06": 0.2, "DD-r²SCAN": 0.19, "HISS": 0.18, "r²SCAN": 0.17}, "part_of_each_relaxation_energy_from_ions_beyond_the_cell_eV": 0.26, "states": [{"charge": 1, "net_spin_μB": 0, "structure_in_HSE06": "One V lies on a 6-fold site of Ti, with 6 O at 1.71 to 2.20 Å.", "relaxation_energy_eV": {"HSE06": 1.17, "DD-r²SCAN": 1.13, "HISS": 1.24, "r²SCAN": 0.96}, "phonon_energy_meV": {"HSE06": 34, "DD-r²SCAN": 34, "HISS": 38, "r²SCAN": 33}, "Huang_Rhys_factor": {"HSE06": 30.0, "DD-r²SCAN": 28.0, "HISS": 29.0, "r²SCAN": 24.0}}, {"charge": 0, "net_spin_μB": 1, "structure_in_HSE06": "One V lies on a 6-fold site of Ti, with 6 O at 1.71 to 2.17 Å.", "relaxation_is_a_rough_one_from_an_extended_curve_in": "r²SCAN", "relaxation_energy_eV": {"HSE06": 1.38, "DD-r²SCAN": 1.32, "HISS": 1.53, "r²SCAN": 1.0}, "phonon_energy_meV": {"HSE06": 28, "DD-r²SCAN": 29, "HISS": 31, "r²SCAN": 28}, "Huang_Rhys_factor": {"HSE06": 43.0, "DD-r²SCAN": 40.0, "HISS": 44.0, "r²SCAN": 29.0}}], "electron_capture": {"reaction": "V_Ti(+1) + e⁻ → V_Ti(0)", "centre": "attractive", "energy_released_eV": {"HSE06": 1.76, "DD-r²SCAN": 1.73, "HISS": 2.51, "r²SCAN": 0.83}, "barrier_rests_on_an_extended_curve_in": "HSE06, DD-r²SCAN, HISS and r²SCAN", "barrier_on_the_curves_eV": {"HSE06": 0.03, "DD-r²SCAN": 0.04, "r²SCAN": 0.01}, "Marcus's_barrier_eV": {"HSE06": 0.05, "DD-r²SCAN": 0.05, "HISS": 0.23, "r²SCAN": 0.01}, "emitted_light_eV": {"HSE06": 0.37, "DD-r²SCAN": 0.41, "HISS": 0.99}, "its_width_at_0_K_eV": {"HISS": 0.62}, "absorbed_light_that_frees_the_carrier_eV": {"HSE06": 2.92, "DD-r²SCAN": 2.86, "HISS": 3.76, "r²SCAN": 1.79}, "doubts_on_the_cross_section": "An attractive centre often captures much faster through its hydrogen-like states.", "direct_multiphonon_cross_section_at_300_K_cm²": {"HSE06": 2.2e-16, "DD-r²SCAN": 1.6e-16, "HISS": 4.2e-18, "r²SCAN": 3.1e-16}, "its_range_among_the_hybrids_in_decades": 1.7, "in_HSE06": {"coupling_eV_per_u½Å": 0.0046, "coupling_taken_at": "V_Ti(0)", "Sommerfeld_factor_at_300_K": 1.1, "coefficient_at_300_K_cm³_per_s": 2.7e-09, "cross_section_cm²": {"150 K": 2.8e-16, "450 K": 1.9e-16}, "its_activation_energy_near_300_K_eV": -0.01}}, "hole_capture": {"reaction": "V_Ti(0) + h⁺ → V_Ti(+1)", "centre": "neutral", "energy_released_eV": {"HSE06": 1.66, "DD-r²SCAN": 1.74, "HISS": 1.64, "r²SCAN": 1.39}, "barrier_on_the_curves_eV": {"HISS": 0.06, "r²SCAN": 0.08}, "Marcus's_barrier_eV": {"HSE06": 0.03, "DD-r²SCAN": 0.05, "HISS": 0.01, "r²SCAN": 0.04}, "emitted_light_eV": {"HSE06": 0.49, "DD-r²SCAN": 0.61, "HISS": 0.4, "r²SCAN": 0.42}, "its_width_at_0_K_eV": {"DD-r²SCAN": 0.45}, "absorbed_light_that_frees_the_carrier_eV": {"HSE06": 3.05, "DD-r²SCAN": 3.06, "HISS": 3.17}, "doubts_on_the_cross_section": "The coupling along the line is very weak, as it is where symmetry forbids it, so other vibrations, or a band just past the edge, may carry the capture. With the coupling at V_Ti(0) instead, HSE06 gives 5.1e-19 cm².", "direct_multiphonon_cross_section_at_300_K_cm²": {"HSE06": 4.7e-17, "DD-r²SCAN": 1.4e-17, "HISS": 9.2e-17, "r²SCAN": 5.9e-17}, "its_range_among_the_hybrids_in_decades": 0.8, "in_HSE06": {"coupling_eV_per_u½Å": 0.0032, "coupling_taken_at": "V_Ti(+1)", "Sommerfeld_factor_at_300_K": 1.0, "coefficient_at_300_K_cm³_per_s": 3.4e-10, "cross_section_cm²": {"150 K": 4.7e-17, "450 K": 5.4e-17}, "its_activation_energy_near_300_K_eV": 0.01}}, "agreement_between_methods": {"the_level_lies": {"in the gap's lower half": "HSE06 and HISS", "in the gap's upper half": "DD-r²SCAN and r²SCAN"}, "the_lower_barrier_on_the_curves_is": {"the electron's": "HSE06, DD-r²SCAN and r²SCAN", "the hole's": "HISS"}, "the_electron's_capture_is": {"inverted": "HSE06, DD-r²SCAN and HISS", "not inverted": "r²SCAN"}, "the_hole's_capture_is": {"inverted": "HSE06, DD-r²SCAN, HISS and r²SCAN"}, "range_of_λ_among_the_hybrids_as_percent_of_its_mean": 13}, "atoms_in_HSE06": {"orbital_that_takes_the_carrier": "By Löwdin's projections at x = 0.5 and one k-point, which can make like atoms differ, it has 77% on V1 (mostly d), 5% on O1 (mostly p) and 5% on O2 (mostly p), and 1% on the half of the atoms that is furthest from the defect.", "bonds_and_near_distances_that_change_most_Å_from_+1_to_0": ["O2–Ti2 2.196 → 1.943", "O1–Ti1 2.198 → 1.946", "O2–V1 1.711 → 1.950", "O1–V1 1.711 → 1.950", "Ti2–O7 1.845 → 2.035", "Ti1–O8 1.845 → 2.032"], "columns": "atom | place at x = 0, in Å from the defect's middle | move to x = 1, in Å | moments at x = 0 and 1, in μB | Bader charges likewise", "nearest_atoms": ["V1 | 0.00 0.00 0.00 | -0.12 -0.13 0.00 | 0.00 0.94 | 2.43 2.27", "O1 | 0.86 0.59 1.36 | 0.05 0.02 0.12 | 0.00 0.01 | -1.08 -1.21", "O2 | 0.86 0.59 -1.35 | 0.05 0.02 -0.12 | 0.00 0.01 | -1.08 -1.21", "O3 | -1.34 1.08 0.00 | 0.00 -0.01 0.00 | 0.00 -0.04 | -1.10 -1.13", "O4 | -0.88 -1.17 -1.45 | 0.00 -0.01 -0.03 | 0.00 0.01 | -1.20 -1.21", "O5 | -0.88 -1.17 1.45 | 0.00 -0.01 0.03 | 0.00 0.02 | -1.20 -1.21", "O6 | 1.41 -1.69 0.00 | 0.00 0.01 0.00 | 0.00 0.00 | -1.17 -1.19", "Ti1 | 2.42 2.14 1.48 | -0.15 -0.13 -0.01 | 0.00 0.01 | 2.44 2.46", "Ti2 | 2.43 2.12 -1.48 | -0.12 -0.16 0.01 | 0.00 0.01 | 2.44 2.46", "O7 | 3.73 3.43 -1.48 | -0.01 -0.01 0.00 | 0.00 0.00 | -1.22 -1.23", "O8 | 3.73 3.43 1.48 | -0.01 -0.01 0.00 | 0.00 0.00 | -1.22 -1.23"]}, "curves_in_HSE06": {"columns": "x | Q in u½Å | the cell's energy in eV above its own minimum, of V_Ti(+1) | of V_Ti(0). Brackets mark a point that the curve leaves out, as one charge's electrons are changing their state there or before it, and a dash one that wasn't obtained.", "points": ["-0.96 | -3.33 | 2.645 | –", "-0.75 | -2.60 | 1.441 | –", "-0.53 | -1.85 | 0.638 | –", "-0.33 | -1.14 | 0.216 | (1.940)", "0.00 | 0.00 | 0.000 | 1.125", "0.25 | 0.87 | 0.087 | 0.609", "0.50 | 1.73 | 0.299 | 0.267", "0.75 | 2.60 | 0.582 | 0.068", "1.00 | 3.46 | 0.912 | 0.000", "1.36 | 4.72 | 1.502 | 0.164", "1.68 | 5.82 | 2.227 | 0.645", "1.96 | 6.79 | 3.172 | 1.446", "2.23 | 7.72 | 4.468 | 2.647"]}, "host_crystal": {"primitive_cell_Å": ["0.0000 0.0000 2.9532", "4.5962 0.0000 0.0000", "0.0000 4.5962 0.0000"], "supercell_matrix": [[3, 0, 2], [-3, 2, 0], [-3, 0, 2]], "nearest_image_Å": 12.8, "means_over_directions_in_r²SCAN": {"optical_permittivity": 7.0, "static_permittivity": 562.0, "mean_longitudinal_optical_phonon_meV": 95}, "masses_of_one_band_and_valley_in_HSE06": {"electron": {"density_of_states": 0.89, "harmonic_mean": 0.84}, "hole": {"density_of_states": 2.6, "harmonic_mean": 2.6}}}, "run_times": ["HSE06 relaxation and search for lower electronic states in our DFT code, 3 runs (144 atoms): 29 to 50 s each on one H100.", "HSE06 in our DFT code: both charges' relaxations, the points of both curves, and the searches for lower electronic states (144 atoms): 168 s on one H100.", "HSE06 relaxation of the perfect supercell, and band edges in the primitive cell, in our DFT code (144 atoms): 18 s on one H200.", "HSE06 electron–phonon couplings with the band edges in our DFT code (144 atoms): 123 s on one H100.", "DD-r²SCAN in our DFT code: both charges' relaxations, the points of both curves, and the searches for lower electronic states (144 atoms): 200 s on one H100.", "DD-r²SCAN relaxation of the perfect supercell, and band edges in the primitive cell, in our DFT code (144 atoms): 30 s on one H200.", "HISS in our DFT code: both charges' relaxations, the points of both curves, and the searches for lower electronic states (144 atoms): 296 s on one H100.", "HISS relaxation of the perfect supercell, and band edges in the primitive cell, in our DFT code (144 atoms): 29 s on one H100.", "r²SCAN in our DFT code: both charges' relaxations, the points of both curves, and the searches for lower electronic states (144 atoms): 763 s on 32 vCPUs (AMD EPYC 9755).", "r²SCAN relaxation of the perfect supercell, and band edges in the primitive cell, in our DFT code (144 atoms): 14 s on 32 vCPUs (AMD EPYC)."]}